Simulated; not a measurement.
{"what": "The least recoil energy that knocks HfBr off a surface, as in sputtering and in the ion step of plasma atomic layer etching", "surface": "a rearranged form of bare monoclinic HfO₂(001), then modified (O replaced by 2 Br: 3 in the cell, or 2.8 per nm²)", "kick": "It's given to the group HfBr, led by its Hf, along the outward normal. All its atoms get the same velocity, whereas a real collision usually hits one. Of a recoil of the Hf alone, only 69% would be the motion of the group as a whole, so its threshold could be quite different.", "series": "Other records change the material, its ending, the modifier, its coverage, the kicked atoms or the angle.", "method": "Born–Oppenheimer molecular dynamics in plane-wave PAW DFT, with r²SCAN in VASP, a cutoff of 400 eV and no dipole correction. It has Γ alone, Gaussian smearing of 0.08 eV, whose free energy it follows, and the PAW files Br, Hf_pv and O.", "search": "The kicked atoms are given one common velocity, and the rest start still, at 0 K. Velocity Verlet moves them on VASP's forces, with no thermostat and a time step that keeps each move under about 0.1 Å. As bonds stretch, the electrons are solved again from spin-polarised starts, and a lower state is taken. A trial near the threshold then goes back to about where that state became the lower. The energy that it still gains is added to the outward motion of the kicked atoms and their ligands. A trial ends once the leading atom has turned back, or has come clear, with whatever it carries, by 2.5 Å more than the covalent radii's sum and at least 4 Å, or by 0.8 Å less once it's over the whole slab and pulled by under 0.2 eV/Å. One that does neither in 1.6 ps or 700 steps, or that nears the slab's next image, counts as not leaving. One that is clear counts as leaving if it has energy to spare. That is its kinetic energy along the normal, less the binding that remains and the numerical drift of the total energy, of which a hot molecule, or one with atoms that weren't kicked, is charged only its rise's share. The binding comes from the slab and the fragment calculated apart, each neutral and as it stands. Kicks are tried until one that takes it off and one that doesn't lie within 6%. That assumes that a stronger kick never does less, which can fail where the atom runs into others or can take them with it. Where that seemed likely, a weaker kick was tried too.", "limits": "This is one site and one direction, and counts only the first flight. What leaves is taken to be neutral, and the electrons stay in their lowest state that was found. Their total spin is free to change, which a real flight may be too quick for, and would then cost more. There are no vibrations, which would spread the threshold, and no spin–orbit coupling, which would lower it for a heavy open-shell atom. It isn't the ion energy at which sputtering begins, since an ion passes on only part of its energy, and that has to be turned outwards.", "check_against_measurements": "Three thresholds in r²SCAN were checked against electron-beam damage. A threshold's largest part is the energy to free an atom, which was checked by 24 elements' cohesive energies, without zero-point or spin–orbit terms. In r²SCAN those are a mean of 0.36 eV (6%) off, and the differences between elements 0.51 eV (25%), of which 94% have the right sign. The three thresholds meet the marks that were set beforehand, and those differences miss theirs, of 20%. Neither check has a surface of this sort, so it's unchecked.", "slab": "Hf₃₂Br₆O₆₁, over 106 Å². The slab was cut from the bulk crystal, with 4 trilayers, of which the lowest is held. Its back is bare and relaxed. All that, and any count in its name, describes the surface as it was first made. A further search with nothing added, on learned potentials and then in DFT, found a rearranged form, which is the start here. Its energy against the first, in eV a cell, is -0.35 in r²SCAN+rVV10, -0.07 in RPBE and -0.15 in rev-vdW-DF2. Back bonds broken: 2 Hf–O. New ones: 2 Hf–O. A real surface needn't have this form. The modified layer is the lowest, in r²SCAN+rVV10 in our DFT code, of those that learned potentials proposed after 6,020 trial structures. A plasma leaves a layer that is less ordered, and often thicker. Its lattice is r²SCAN+rVV10's, from our DFT code. Its free atoms were relaxed in r²SCAN in VASP, to a largest force of 0.03 eV/Å.", "threshold_in_r²SCAN": {"eV": 14.4, "between_eV": [14.26, 15.04], "found": "where the spare energy vanishes, by interpolation", "the_Hf_leaves_just_above_it_as": "HfBr₂O", "note": "After a kick of 14.26 eV, HfBr₂O comes clear, but too slowly along the normal to get away. It then still has 0.8 eV of sideways motion, and wasn't followed further, so it might bounce off, and a kick under this threshold remove it in the end."}, "the_kicked_atoms": {"about": "In r²SCAN, before the kick. Bonds are judged by distance, up to 1.25 times the covalent radii's sum, but none is counted between a compound's cations, and only one for an H on a non-metal. Bader's charges scatter by about 0.1 e between like atoms.", "kicked_mass_Da": 258.4, "depth_of_the_Hf_under_the_highest_atom_Å": 2.47, "bonds_to_the_rest_Å": {"Hf–O": [1.88, 2.04, 2.05], "Hf–Br": [2.73]}, "bonds_within_the_group_Å": {"Hf–Br": [2.51]}, "Bader_charges_e": {"the_kicked_Hf": 2.44, "the_whole_group": 1.84, "mean_of_the_atoms_that_hold_it": {"Br": -0.66, "O": -1.26}}, "the_slab's_gap_on_these_k_points_eV": 3.97}, "frozen_removal_energy": {"about": "The energy to take the kicked atoms far away with every atom frozen, theirs and the slab's, as single points on the r²SCAN structure. The slab and the free atoms are each neutral, and each the lowest that a few starting spins led to. The other methods start from r²SCAN's electronic states, and only rVV10 has long-range dispersion. Nothing relaxes, so it's more than a desorption energy.", "eV": {"r²SCAN": 17.76, "r²SCAN+rVV10": 18.14, "PBEsol": 17.64, "RPBE": 15.75, "HSE06": 17.74}, "the_methods": "agree that it costs energy", "spread_eV": 2.39, "spread_%_of_r²SCAN's": 13.4, "moments_in_r²SCAN_μB": {"free HfBr": 1, "the slab that is left": 3.0}}, "trials_in_r²SCAN": [{"kick_eV": 12.12, "outcome": "the Hf turned back", "after_fs": 354, "steps_calculated": 122, "highest_rise_of_the_group's_centre_Å": 2.86, "drift_of_the_total_energy_%_of_the_kick": 4.8}, {"kick_eV": 14.26, "outcome": "HfBr₂O comes clear, but would fall back", "after_fs": 412, "steps_calculated": 146, "highest_rise_of_the_group's_centre_Å": 4.2, "binding_that_remains_eV": 0.2, "spare_eV": -0.16, "drift_of_the_total_energy_%_of_the_kick": 5.1}, {"kick_eV": 15.04, "outcome": "HfBr₂O leaves", "after_fs": 265, "steps_calculated": 99, "highest_rise_of_the_group's_centre_Å": 3.98, "binding_that_remains_eV": 0.24, "spare_eV": 0.77, "drift_of_the_total_energy_%_of_the_kick": 3.4}, {"kick_eV": 16.43, "outcome": "HfBr₂O leaves", "after_fs": 250, "steps_calculated": 97, "highest_rise_of_the_group's_centre_Å": 4.42, "binding_that_remains_eV": 0.1, "spare_eV": 2.02, "drift_of_the_total_energy_%_of_the_kick": 3.3}, {"kick_eV": 25.17, "outcome": "HfBrO leaves", "after_fs": 172, "steps_calculated": 92, "highest_rise_of_the_group's_centre_Å": 5.32, "kinetic_energy_along_the_normal_eV": 9.91, "binding_that_remains_eV": 0.44, "spare_eV": 9.26, "gained_by_changes_of_spin_state_eV": 0.03, "drift_of_the_total_energy_%_of_the_kick": 1.3}], "the_slowest_flight_that_left": {"about": "In r²SCAN, after the kick of 15.04 eV. The rise, the kinetic energy and the pull are along the normal, for the centre of mass of the kicked atoms with any ligands that hung on them, less any that have broken away. Their moment is that within the PAW spheres, which hold only part of it.", "columns": ["fs", "rise_Å", "kinetic_energy_eV", "the_cell's_potential_energy_eV", "pull_back_eV_per_Å", "moment_μB"], "rows": [[16.01, 0.53, 13.37, 1.44, 5.49, 0.0], [32.74, 1.02, 10.15, 3.97, 6.94, 0.0], [53.48, 1.54, 6.91, 6.02, 5.14, 0.0], [76.13, 2.01, 4.66, 7.67, 4.54, 0.0], [106.55, 2.51, 2.83, 9.32, 2.82, 0.0], [145.48, 3.02, 2.07, 10.59, 0.26, 0.0], [190.48, 3.52, 1.1, 10.88, 3.07, 0.0]], "hardest_pull_eV_per_Å": 6.94, "at_a_rise_of_Å": 1.02, "as_HfBr₂O_comes_clear": {"angle_from_the_normal_deg": 34, "kinetic_energy_of_its_sideways_motion_eV": 0.56, "kinetic_energy_of_its_rotation_and_vibration_eV": 0.96, "kinetic_energy_of_the_slab_eV": 1.81, "largest_move_of_an_atom_of_the_slab_Å": 0.68}}, "tests_of_the_method": {"The frozen removal energy in r²SCAN on a shifted 2×2 mesh": {"eV": 17.85, "difference_eV": 0.09, "difference_%": 0.5}}, "structure": {"about": "In Å, with atoms counted from 0.", "cell": [[10.179, 0.0, 0.0], [0.0, 10.368, 0.0], [0.0, 0.0, 26.6]], "symbols": ["O", "O", "O", "O", "O", "O", "O", "O", "Hf", "Hf", "Hf", "Hf", "Hf", "Hf", "Hf", "Hf", "O", "O", "O", "O", "O", "O", "O", "O", "O", "O", "O", "O", "O", "O", "O", "O", "Hf", "Hf", "Hf", "Hf", "Hf", "Hf", "Hf", "Hf", "O", "O", "O", "O", "O", "O", "O", "O", "O", "O", "O", "O", "O", "O", "O", "O", "Hf", "Hf", "Hf", "Hf", "Hf", "Hf", "Hf", "Hf", "O", "O", "O", "O", "O", "O", "O", "O", "O", "O", "O", "O", "O", "O", "O", "O", "Hf", "Hf", "Hf", "Hf", "Hf", "Hf", "Hf", "Hf", "O", "O", "O", "O", "O", "Br", "Br", "Br", "Br", "Br", "Br"], "positions": [[4.043, 3.686, 2.0], [4.043, 8.87, 2.0], [9.132, 3.686, 2.0], [9.132, 8.87, 2.0], [1.29, 1.035, 2.263], [1.29, 6.219, 2.263], [6.38, 1.035, 2.263], [6.38, 6.219, 2.263], [2.806, 4.949, 2.895], [2.806, 10.134, 2.895], [7.896, 4.949, 2.895], [7.896, 10.134, 2.895], [0.106, 2.399, 3.099], [0.106, 7.583, 3.099], [5.196, 2.399, 3.099], [5.196, 7.583, 3.099], [1.55, 3.67, 3.667], [1.55, 8.854, 3.667], [6.64, 3.67, 3.667], [6.64, 8.854, 3.667], [3.633, 1.3, 3.998], [3.633, 6.484, 3.998], [8.723, 1.3, 3.998], [8.723, 6.484, 3.998], [3.922, 3.971, 4.576], [3.926, 9.167, 4.573], [9.011, 3.979, 4.549], [9.01, 9.17, 4.592], [0.851, 1.623, 5.015], [0.849, 6.813, 5.011], [5.947, 1.614, 5.003], [5.956, 6.789, 4.993], [2.473, 2.812, 5.455], [2.47, 7.996, 5.441], [7.565, 2.814, 5.446], [7.57, 7.991, 5.459], [4.754, 0.226, 5.819], [4.757, 5.406, 5.817], [9.842, 0.233, 5.846], [9.823, 5.398, 5.804], [1.257, 4.21, 6.24], [1.273, 9.409, 6.248], [6.312, 4.143, 6.296], [6.349, 9.393, 6.245], [3.181, 1.293, 6.751], [3.168, 6.475, 6.702], [8.247, 1.297, 6.759], [8.263, 6.449, 6.703], [3.569, 3.811, 7.15], [3.61, 9.018, 7.132], [8.707, 3.829, 7.077], [8.704, 8.967, 7.177], [0.414, 0.94, 7.714], [0.397, 6.103, 7.708], [5.531, 0.976, 7.713], [5.507, 6.156, 7.639], [2.04, 4.953, 8.04], [2.065, 10.159, 8.047], [7.2, 4.973, 8.063], [7.18, 10.101, 8.074], [4.329, 2.394, 8.48], [4.328, 7.561, 8.408], [9.255, 2.383, 8.501], [9.399, 7.5, 8.54], [0.789, 3.532, 8.848], [0.936, 8.668, 8.827], [5.703, 3.822, 8.969], [6.005, 8.652, 8.82], [2.818, 1.271, 9.443], [2.787, 6.49, 9.303], [7.913, 1.079, 9.429], [7.741, 6.549, 9.272], [3.082, 3.965, 9.766], [3.295, 9.149, 9.748], [8.091, 3.763, 9.565], [8.371, 9.002, 9.782], [5.197, 1.744, 10.349], [5.069, 6.85, 10.397], [-0.04, 1.618, 10.346], [0.034, 6.897, 10.521], [1.577, 2.698, 10.532], [1.677, 8.126, 10.689], [6.494, 3.231, 10.765], [6.799, 7.878, 10.628], [4.216, 0.102, 11.007], [3.765, 5.47, 10.958], [9.036, 0.09, 11.018], [10.435, 5.726, 12.174], [0.762, 3.957, 11.782], [5.126, 4.283, 11.684], [5.861, 9.551, 11.215], [2.184, 6.352, 11.866], [10.762, -0.771, 11.341], [8.215, 8.7, 12.929], [3.292, -1.488, 12.93], [2.989, 1.889, 12.686], [10.548, 6.141, 14.643], [7.717, 5.479, 12.249], [7.775, 1.825, 12.702]], "held_atoms": [0, 1, 2, 3, 4, 5, 6, 7, 8, 9, 10, 11, 12, 13, 14, 15, 16, 17, 18, 19, 20, 21, 22, 23], "kicked_atoms": [87, 96], "direction_of_the_kick": [0, 0, 1], "moves_of_over_0.2_Å_by_the_end_of_the_trial_at_15.04_eV": {"O 45": [-0.14, 0.05, 0.14], "O 48": [-0.09, 0.13, 0.15], "O 50": [-0.11, 0.06, 0.16], "O 52": [-0.13, -0.01, 0.21], "O 55": [-0.13, 0.08, 0.17], "Hf 56": [-0.01, 0.11, 0.21], "Hf 61": [-0.07, 0.08, 0.31], "Hf 62": [-0.06, 0.13, 0.16], "O 67": [-0.1, 0.23, 0.23], "O 69": [0.04, 0.02, 0.23], "O 70": [-0.13, 0.18, 0.1], "O 71": [-0.17, 0.08, 0.1], "O 72": [-0.02, -0.03, 0.22], "O 73": [-0.07, 0.12, 0.15], "O 74": [-0.11, 0.13, 0.15], "O 75": [-0.08, 0.21, 0.03], "O 76": [-0.21, 0.0, 0.09], "O 77": [-0.04, 0.18, 0.23], "O 78": [-0.19, 0.36, 0.26], "O 79": [-0.22, 0.28, 0.0], "Hf 80": [0.09, -0.18, -0.08], "Hf 81": [-0.29, 0.02, 0.04], "Hf 84": [-0.08, -0.05, 0.31], "Hf 85": [0.18, -0.06, 0.3], "Hf 86": [-0.1, 0.21, 0.04], "Hf 87": [0.72, -0.77, 3.94], "O 88": [1.55, -0.09, 4.31], "O 89": [0.46, 0.22, 0.25], "O 90": [-0.05, 0.05, 0.32], "O 91": [0.29, -0.47, 0.4], "O 92": [-0.05, 0.34, -0.21], "Br 94": [-0.27, 0.0, 0.09], "Br 95": [-0.39, 0.2, 0.13], "Br 96": [0.33, 0.04, 4.06], "Br 97": [2.09, -0.34, 2.23], "Br 98": [-0.38, 0.05, 0.16]}}, "run_times": ["r²SCAN relaxation in VASP (99 atoms): 1,145 s on 16 vCPUs (AMD EPYC).", "single point in VASP (r²SCAN), 8 runs (95 to 99 atoms): 289 to 2,415 s each on 16 vCPUs (AMD EPYC, Intel Xeon).", "single points of a free atom or molecule in VASP, in several spin states (r²SCAN), 5 runs (2 to 4 atoms): 119 to 486 s each on 16 vCPUs (AMD EPYC, Intel Xeon).", "a leg of a r²SCAN trajectory in VASP, 18 runs (99 atoms): 467 to 5,128 s each on 16 vCPUs (AMD EPYC, Intel Xeon).", "single points in VASP (r²SCAN, r²SCAN+rVV10, PBEsol, RPBE), 2 runs (97 to 99 atoms): 288 to 1,421 s each on 16 vCPUs (AMD EPYC).", "single points of a free atom or molecule in VASP, in several spin states (r²SCAN, r²SCAN+rVV10, PBEsol, RPBE) (2 atoms): 207 s on 16 vCPUs (AMD EPYC).", "r²SCAN single point in VASP, with Bader's charges by critic2 (99 atoms): 303 s on 16 vCPUs (AMD EPYC).", "single points in VASP (r²SCAN, HSE06), 2 runs (97 to 99 atoms): 1,610 to 2,628 s each on 16 vCPUs (AMD EPYC).", "single points of a free atom or molecule in VASP, in several spin states (r²SCAN, HSE06) (2 atoms): 269 s on 16 vCPUs (AMD EPYC)."]}